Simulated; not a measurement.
{"formula": "YRh", "space_group": "Pm-3m", "property": "optical response and colour of a metal", "method": {"name": "r²SCAN", "program": "dft", "known_error": "In our tests on 21 metals, its reflectance near 633 nm missed the measured one by 4 percentage points in the median, but by 19 to 28 in copper, TiN and AuAl₂, and in an earlier test by 38 in VN."}, "notes": ["The spectrum is that of independent particles, without local fields or spin–orbit coupling. The free electrons' damping isn't calculated, but taken as 0.1 eV. The transitions between bands are smeared by 0.1 eV, and their lifetimes, which would smooth peaks and dips, are left out.", "A reflectance is a flat surface's at normal incidence, and the colour is that of its mirror reflection in daylight. They and ε are means over polarisations. The film is free-standing and has that mean ε, and the sunlight is AM1.5G. The sphere is far smaller than the wavelength, and a value for a range is a mean over photon energy. The dip is the lowest clear local minimum from 390 to 750 nm, and its place is only rough.", "The lowest plasmon is taken as the first energy at which ε₁ rises through zero with an ε₂ under 2, or under 5 if that zero is sharp. The strongest peak of energy loss can lie far higher. Over 8 eV ε₁ often grazes zero, so the plasmon can be many eV wide, and another zero could have counted. Its energy hasn't been tested against measurement."], "structure": {"cell": {"a": 3.416}, "sites": [["Y", "1a", 0, 0, 0], ["Rh", "1b", 0.5, 0.5, 0.5]], "relaxed_in": "r²SCAN", "starting_structure": "a measured one from the Crystallography Open Database"}, "values": {"unscreened_plasma_energy_of_free_electrons_eV": 4.71, "lowest_plasmon_eV": 10.5, "interband_onset_eV": null, "reflectance_percent": {"450 nm": 31, "550 nm": 43, "633 nm": 56, "650 nm": 58}, "permittivity_at_633_nm": {"ε1": -5.1, "ε2": 8.9}, "dip_in_reflectance": {"wavelength_nm": 470, "reflectance_percent": 31}, "interband_ε2": {"0.5 eV": 79, "0.75 eV": 42, "1 eV": 33, "1.25 eV": 19, "1.5 eV": 14, "2 eV": 8.3, "3 eV": 9.0, "5 eV": 9.4}, "plasmonic_quality_−ε1/ε2_at_633_nm": 0.58, "colour_CIELAB": {"L*": 72, "a*": 7, "b*": 15, "C*": 17}, "sunlight_absorbed_by_an_opaque_piece_percent": 40, "daylight_through_a_10_nm_film_percent": 48, "absorption_of_a_small_sphere_in_water_um2_per_um3": {"400 to 700 nm": 24, "700 to 1350 nm": 6.0}, "mean_interband_ε2_from_800_to_2500_nm": 33}, "ground_state": {"method": "r²SCAN", "program": "dft", "energy_above_hull_meV_per_atom": 0, "magnetic_order": "none"}, "notes_on_the_results": {"notes": ["The mean ε₁ first rises through zero at 2.42 eV, but with an ε₂ of 6.9 that is too damped to count as a plasmon. The lowest zero that is sharp, or has little loss, is the plasmon at 10.50 eV.", "Up to 8 eV, the mean ε₂ of the transitions between bands has a local peak of 12 at 4.6 eV. It is already over 1 at 0.3 eV, the lowest energy that is looked at, so no onset is given. A clear window, in which it stays under 1 just above the plasmon, is looked for only where the plasmon lies under 5 eV.", "Between 0.5 and 5 eV, a small sphere of it in water absorbs with its most prominent peak at 2.34 eV, where its cross-section for each volume is 30 μm² per μm³ and ε is −0.84 + 7.2i. By 5 eV that cross-section has risen further, to 56. The sphere's plasmon needs ε₁ near −3.5 and a small ε₂."]}, "run_times": {"this_property": ["r²SCAN single point with independent-particle optics (2 atoms, 1,458 k-points, 23 empty bands): 27 s on 4 vCPUs (AMD EPYC)."]}}